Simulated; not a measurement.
{"formula": "K2PaI8", "space_group": "C2/m", "property": "electric field gradients and quadrupole couplings", "method": {"name": "r²SCAN+rVV10", "program": "dft", "known_error": "In our tests on 74 crystals, 83 quadrupole couplings of various elements lay typically 10% from the measured ones, and within 25% four times in five, though small ones can be far off."}, "notes": ["The gradients are for atoms at rest. Vzz is the tensor's principal value of largest size. A coupling is the size of eQVzz/h, for the isotope's tabulated quadrupole moment Q (Stone, IAEA, INDC(NDS)-0833, 2021). A site's number counts its element's sites in the structure's order.", "Spin–orbit coupling is left out, which can move the gradients at and beside Pa and I. In our tests it moved some heavy elements' by next to nothing, and Bi's in Bi₂Se₃ by over half.", "The remaining notes are on the crystal's structure and ground state.", "Few compounds of Pa have been made, so a missing competing phase is likelier than usual."], "caution": "Some of these results are doubtful; see the notes after them.", "values": {"sites": {"K": {"Vzz_1e21_V_per_m2": -1.89, "asymmetry": 0.8, "isotope": "39K", "quadrupole_coupling_size_MHz": 2.75, "highest_NQR_line_MHz": 1.52}, "Pa": {"Vzz_1e21_V_per_m2": null}, "I1": {"Vzz_1e21_V_per_m2": 15.8, "asymmetry": 0.35, "Vzz_axis": "towards a neighbouring Pa", "isotope": "127I", "quadrupole_coupling_size_MHz": 262, "highest_NQR_line_MHz": 76.8}, "I2": {"Vzz_1e21_V_per_m2": 71.5, "asymmetry": 0.18, "Vzz_axis": "along c (towards a neighbouring I)", "isotope": "127I", "quadrupole_coupling_size_MHz": 1190, "highest_NQR_line_MHz": 355}, "I3": {"Vzz_1e21_V_per_m2": 13.0, "asymmetry": 0.2, "Vzz_axis": "towards a neighbouring Pa", "isotope": "127I", "quadrupole_coupling_size_MHz": 217, "highest_NQR_line_MHz": 64.6}}}, "structure": {"cell": {"a": 14.373, "b": 11.777, "c": 6.663, "beta": 105.86}, "sites": [["K", "4i", 0.29, 0, 0.9077], ["Pa", "2a", 0, 0, 0], ["I", "4i", 0.182, 0, 0.344], ["I", "4i", 0.4919, 0, 0.7384], ["I", "8j", 0.0864, 0.1785, 0.8002]], "relaxed_in": "r²SCAN+rVV10", "starting_structure": "a calculated one from the Alexandria database"}, "ground_state": {"method": "r²SCAN+rVV10", "program": "dft", "energy_above_hull_meV_per_atom": 76, "magnetic_order": "none"}, "notes_on_the_results": {"notes": ["In 10²¹ V/m², Vzz comes out as +9.59 (asymmetry 0.02) at Pa. That isn't given as a value, since the f shell may be partly filled, and this calculation can't be relied on for which of its orbitals are filled.", "By Löwdin's projections, I1's p orbital along the axis of Vzz holds 1.65 electrons, and the two across it 1.81 each on average; I2's p orbital along the axis of Vzz holds 1.47 electrons, and the two across it 1.95 each on average; I3's p orbital along the axis of Vzz holds 1.64 electrons, and the two across it 1.78 each on average. These counts move charge from anions to cations, so they compare only between sites with like neighbours, and to about 0.03 electron. In our tests such counts followed large changes of a gradient, but not always those of about 10%.", "At K, a coarser mesh of k-points may change the gradient by up to a quarter, or by 0.04 × 10²¹ V/m² where it is small.", "Where the asymmetry is near 1, Vzz's sign and axis say little.", "The remaining notes are on the crystal's structure and ground state.", "In our runs, under 1% of the halogen-rich crystals that began from a measured structure were metals without moments. So the real crystal may distort, split its valences or take moments, and have a gap, though HSE06 seldom opened one in such a metal's own structure."]}, "run_times": {"this_property": ["r²SCAN+rVV10 single point with electric field gradients, 2 runs (11 atoms): 59 s (168 k-points) and 1.9 min (384 k-points) on 16 vCPUs (Intel Xeon).", "r²SCAN+rVV10 single point (11 atoms, 168 k-points): 24 s on 16 vCPUs (AMD EPYC).", "Together these used 52 vCPU-minutes."]}}